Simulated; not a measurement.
{"formula": "La6Sn2Si", "space_group": "Amm2", "property": "Mössbauer parameters", "of": {"nucleus": "119Sn"}, "method": {"name": "r²SCAN", "program": "dft", "known_error": "These runs use the DFT code's usual PAW data, as the ground state did."}, "notes": ["The parameters are for atoms at rest. Velocities are for the γ ray of 23.87 keV. The splitting has the sign of eQVzz, for the excited level's tabulated quadrupole moment Q of −132 mb (Stone, IAEA, INDC(NDS)-0833, 2021).", "The hyperfine field rests on the calculated magnetic order, leaves out its orbital and dipolar parts, and isn't given as a value. At Sb in Pd₂MnSb it was 15% too large (Phys. Rev. C 13, OSTI 7362589).", "The isomer shift is against CaSnO₃ or SnO₂, from the density at the nucleus by a straight line that is fitted to the measured shifts of 27 sites. How well it ranks similar crystals hasn't been tested.", "Spin–orbit coupling is left out, which can move the gradients at and beside Sn. In our tests it moved some heavy elements' by next to nothing, and Bi's in Bi₂Se₃ by over half.", "The gradients are those of the magnetic state, whose order, uneven filling of the orbitals or slight distortion can give a site a gradient or an asymmetry that the structure's symmetry forbids.", "Where the asymmetry is near 1, the signs and Vzz's axis say little."], "caution": "The crystal's structure or ground state is in some doubt; see the notes after the results.", "structure": {"cell": {"a": 4.535, "b": 14.713, "c": 8.687}, "sites": [["La", "2a", 0, 0, 0], ["La", "2b", 0.5, 0, 0.2673], ["La", "4d", 0, 0.1052, 0.5867], ["La", "4e", 0.5, 0.2007, 0.9264], ["Sn", "4d", 0, 0.1816, 0.2185], ["Si", "2b", 0.5, 0, 0.7614]], "relaxed_in": "r²SCAN", "starting_structure": "a calculated one from the Alexandria database"}, "values": {"sites": {"Sn": {"isomer_shift_mm_per_s": 1.88, "quadrupole_splitting_mm_per_s": -0.36, "Vzz_1e21_V_per_m2": 3.81, "asymmetry": 0.92, "Vzz_axis": "along a", "contact_hyperfine_field_T": null}}}, "ground_state": {"method": "r²SCAN", "program": "dft", "energy_above_hull_meV_per_atom": 40, "magnetic_order": "ferromagnetic", "kind_of_order_is_decided_in_this_method": false}, "notes_on_the_results": {"notes": ["At Sn the calculation gives a contact hyperfine field of −0.7 T, counted as positive along the crystal's net spin moment.", "By Löwdin's projections in the DFT code, Sn's valence shell holds 1.37 s and 3.09 p electrons, of which the p orbital along the axis of Vzz holds 1.02 electrons, and the two across it 1.03 each on average. These counts move charge from anions to cations, so they compare only between sites with like neighbours, and to about 0.03 electron. In our tests an imbalance of under 0.2 electron followed the gradient poorly. In a few test crystals an s electron was worth about +3.6 mm/s of shift, and a p electron −0.4.", "The remaining notes are on the crystal's structure and ground state.", "Started from a learned potential's guess instead, DFT relaxes the crystal into another form, with space group P-62m and 33.39 Å³ per atom, which is 40 meV per atom lower.", "The crystal lies 40 meV per atom above another structure of this formula, one from Alexandria in space group P-62m.", "The magnetic order is undecided, since a rougher run with opposed spins, which are slight within the atomic spheres, ended near or below parallel spins and wasn't followed up. DFT often gives a metal weak moments that the real one lacks, so this one's may not be real."]}, "run_times": {"this_property": ["r²SCAN single point with electric field gradients (9 atoms, 1,440 k-points, spin-polarised): 11 min on 16 vCPUs (Intel Xeon).", "r²SCAN single point with electric field gradients on a coarser k-mesh as a check (9 atoms, 720 k-points, spin-polarised): 5.9 min on 16 vCPUs (Intel Xeon).", "r²SCAN single point, 2 runs (9 atoms, 324 k-points, spin-polarised): 1.8 to 1.9 min each on 16 vCPUs (AMD EPYC).", "Together these used 5.6 vCPU-hours."]}}